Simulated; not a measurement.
{"formula": "MgZr5Co6", "space_group": "Immm", "property": "magnetic ground state among collinear orders", "method": {"name": "r²SCAN", "program": "dft", "known_error": "On metals of V to Ni other than oxides and halides in our tests, it told rightly whether a magnet has a net moment or is an antiferromagnet in 82 of 96, made strong magnets' net moments 14% too large on average, and gave moments to 13 of 22 that have no magnetic order. Its competing phases and elements may have used any of our builds. Put on one zero, their energies agreed within 0.13 meV per atom in nine of ten, but about one magnetic run in fifty ended in another state."}, "notes": ["The moments are spins alone, and a site's is that within a sphere whose radius is about 0.4 of its atom's shortest bond.", "A label such as Zr1 counts that element's sites, in the structure's order.", "The polarisation is averaged over about 0.1 eV.", "Moments that are too large can reverse the polarisation's sign, as they do in iron.", "r²SCAN puts the magnetic metals Cr, Fe and Co too low in energy beside many of their compounds, so one that has been made can seem unstable, most of all where that element is among its competing phases.", "In our tests r²SCAN made most magnetic metals' net moments too large, a few by over half. A weak moment can be several times too large, and even a large one may not be real."], "caution": "Some of these results are doubtful; see the notes after them.", "values": {"magnetic_order": "ferromagnetic", "kind_of_order_is_decided_in_this_method": true, "net_moment_μB_per_formula_unit": 4.43, "magnetisation_T": 0.27, "site_moments_μB": {"Mg": -0.06, "Zr1": -0.25, "Zr2": -0.29, "Zr3": -0.27, "Co1": 1.27, "Co2": 1.35}, "spin_polarisation_at_fermi_level_percent": 60, "list_of_orders": [{"order": "parallel spins", "energy_meV_per_magnetic_atom": 0}, {"order": "spins opposed in none of the Co1–Co1 pairs at 3.00 Å, 2/3 of the Co2–Co2 pairs at 3.10 Å and 1/3 of the Co1–Co2 pairs at 4.43 Å", "energy_meV_per_magnetic_atom": 27}, {"order": "spins opposed in none of the Co1–Co1 pairs at 3.00 Å, 1/3 of the Co2–Co2 pairs at 3.10 Å and 2/3 of the Co1–Co2 pairs at 4.43 Å", "energy_meV_per_magnetic_atom": 67}, {"order": "spins opposed in all of the Co1–Co1 pairs at 3.00 Å, 1/3 of the Co2–Co2 pairs at 3.10 Å and 2/3 of the Co1–Co2 pairs at 4.43 Å", "energy_meV_per_magnetic_atom": 70}]}, "structure": {"cell": {"a": 4.494, "b": 6.364, "c": 13.476}, "sites": [["Mg", "2a", 0, 0, 0], ["Zr", "2d", 0.5, 0, 0.5], ["Zr", "4i", 0, 0, 0.3312], ["Zr", "4j", 0.5, 0, 0.1582], ["Co", "4h", 0, 0.2358, 0.5], ["Co", "8l", 0, 0.2567, 0.171]], "relaxed_in": "r²SCAN", "starting_structure": "a calculated one from the Alexandria database"}, "ground_state": {"method": "r²SCAN", "program": "dft", "energy_above_hull_meV_per_atom": 4}, "notes_on_the_results": {"notes": ["By their coarse meshes of k-points, the list's energies can be several meV off.", "The opposed moments on Zr are too small to count in the order's name, and over 0.5 μB they would make it ferrimagnetic.", "This is the lowest state found from 20 collinear starts. The list's distances and energies, per Co, are from rougher runs with fewer k-points, on the structure relaxed from parallel spins. With the two compared states relaxed and with the full k-points, the best other state of short period (spins opposed in none of the Co1–Co1 pairs at 3.00 Å, 1/3 of Co2–Co2 at 3.10 Å and 2/3 of Co1–Co2 at 4.43 Å) lies 66 meV per Co higher. An order that turns over less often, as with two layers up and two down, or unevenly, as with one spin in four, lies closer to parallel spins, at +25 meV per Co with the full k-points, but isn't counted as the best other state. The list leaves out further states, from +75 up."]}}